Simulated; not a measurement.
{"formula": "GeO2N", "space_group": "Pm", "property": "dielectric response", "method": {"name": "r²SCAN perturbation theory for the field, and r²SCAN+rVV10 finite displacements for the vibrations, at 0 K", "program": "dft", "known_error": "In our tests against measurements, in r²SCAN, electronic permittivities of main-group and closed-shell compounds were typically 4% too high (65 crystals), and static ones under 20 were 4% off (85, mostly measured at room temperature)."}, "notes": ["The indices and the reflectance, at normal incidence, hold well below the gap and above the vibrations, and the polarisability is by Clausius and Mossotti's relation. A single permittivity is a mean over directions, and the single index and the reflectance follow from the mean electronic permittivity. The principal indices are listed lowest first, and the birefringence is their spread.", "Tensors have x along a and y in the plane of a and b, and a Born tensor is that of the atom at its site's listed position, with a row for each direction of the field. An element's sites are numbered in the structure's order.", "The listed frequencies are harmonic, at Γ and transverse, with each degenerate set given once. Stability away from Γ wasn't calculated.", "The static permittivity is for a cell that keeps its shape, so it leaves out any part from a piezoelectric strain.", "The remaining notes are on the crystal's structure and ground state.", "The gap in r²SCAN+rVV10 is typically 20 to 30% too narrow, by our tests."], "structure": {"cell": {"a": 4.896, "b": 2.972, "c": 8.047, "beta": 104.69}, "sites": [["Ge", "1a", 0, 0, 0], ["Ge", "1a", 0.3954, 0, 0.748], ["O", "1a", 0.0652, 0, 0.7953], ["O", "1a", 0.6303, 0, 0.9533], ["O", "1b", 0.1224, 0.5, 0.1113], ["O", "1b", 0.4326, 0.5, 0.6385], ["N", "1a", 0.6485, 0, 0.3488], ["N", "1a", 0.8746, 0, 0.4114]], "relaxed_in": "r²SCAN+rVV10", "starting_structure": "a calculated one from the Alexandria database"}, "values": {"static_permittivity": 4.79, "electronic_permittivity": 2.58, "ionic_permittivity": 2.21, "refractive_index": 1.61, "principal_refractive_indices": [1.519, 1.632, 1.666], "birefringence": 0.147, "reflectance_below_the_gap": 0.054, "electronic_polarisability_Å3_per_formula_unit": 4.67, "static_permittivity_tensor": [[4.9, 0, 0.11], [0, 6.63, 0], [0.11, 0, 2.85]], "electronic_permittivity_tensor": [[2.66, 0, 0.05], [0, 2.77, 0], [0.05, 0, 2.31]], "born_charges_e": [{"site": "Ge1", "mean": 3.12, "tensor": [[3.35, 0, -0.55], [0, 3.81, 0], [0.11, 0, 2.21]]}, {"site": "Ge2", "mean": 3.15, "tensor": [[3.41, 0, 0.65], [0, 3.81, 0], [-0.07, 0, 2.24]]}, {"site": "O1", "mean": -1.58, "tensor": [[-2.27, 0, 0.78], [0, -1.25, 0], [0.46, 0, -1.22]]}, {"site": "O2", "mean": -1.57, "tensor": [[-2.27, 0, -0.84], [0, -1.25, 0], [-0.46, 0, -1.2]]}, {"site": "O3", "mean": -1.55, "tensor": [[-1.09, 0, 0.06], [0, -2.57, 0], [-0.06, 0, -0.99]]}, {"site": "O4", "mean": -1.56, "tensor": [[-1.11, 0, -0.07], [0, -2.57, 0], [0.06, 0, -0.99]]}, {"site": "N1", "mean": 0.02, "tensor": [[0.05, 0, 0.01], [0, 0.02, 0], [-0.03, 0, 0]]}, {"site": "N2", "mean": -0.04, "tensor": [[-0.06, 0, -0.05], [0, 0, 0], [-0.02, 0, -0.05]]}], "infrared_active_frequencies_cm-1": [67, 73, 100, 103, 107, 139, 159, 159, 212, 216, 294, 342, 479, 573, 610, 636, 755, 757, 824, 924, 2409], "permittivity_that_each_adds": [0.0, 0.02, 0.01, 0.0, 0.01, 0.0, 0.04, 0.0, 1.0, 0.02, 0.42, 0.01, 0.08, 0.0, 0.09, 0.02, 0.13, 0.15, 0.16, 0.04, 0.0], "other_optical_frequencies_cm-1": [], "highest_polar_longitudinal_frequency_cm-1": 2409}, "ground_state": {"method": "r²SCAN+rVV10", "program": "dft", "energy_above_hull_meV_per_atom": 147, "magnetic_order": "none"}, "notes_on_the_results": {"notes": ["Light that passes straight through the layers has indices of 1.630 and 1.666, which differ by 0.036.", "For a field straight across the layers the static permittivity is 2.85. Of the 2.21 that the ions add to the mean permittivity, 1.00 comes from the vibration at 212 cm⁻¹ (kinetic energy 85% O and 15% Ge) and 0.42 from that at 294 cm⁻¹ (63% O and 37% Ge). The polar vibrations' mean frequency, weighted by what each adds and taken over inverse squares, is 270 cm⁻¹. That leaves out those under 212 cm⁻¹, which together add only 0.09.", "The lowest optical vibration's kinetic energy is 88% N, and the highest one's 100% N."]}, "run_times": {"this_property": ["r²SCAN+rVV10 finite-difference Γ-point phonons with their ground state (8 atoms, 80 k-points): 39 s on 16 vCPUs (AMD EPYC).", "r²SCAN DFPT permittivity and Born charges with their ground state (8 atoms, 80 k-points, further k-points of its own for the field's response): 8 s on 16 vCPUs (AMD EPYC).", "Together these used 13 vCPU-minutes."]}}